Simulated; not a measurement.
{"formula": "La4Pd3Bi8", "space_group": "P-4m2", "property": "plasma frequency and Fermi velocity", "method": {"name": "r²SCAN+rVV10", "program": "The DFT code and BoltzTraP2 26.3.1", "known_error": "In our tests on 28 metals, its plasma frequencies missed the measured ones by 13% in the median and were mostly too high, most of all in the magnets Fe and FeSn, at 1.7 and 2.6 times the measured."}, "notes": ["BoltzTraP2 interpolated the bands from 2310 irreducible k-points. The sums over the Fermi surface are at 300 K, without spin–orbit coupling. The plasma frequency is Drude's, unscreened. All electrons are taken to have one mean free path λ, which isn't calculated. Correlations that make electrons heavier are left out."], "values": {"plasma_frequency_eV": 3.56, "rms_fermi_velocity_1e5_m_per_s": 4.68, "resistivity_times_mean_free_path_1e-16_ohm_m2": 20.6, "lowest_plasma_frequency_eV": 1.44, "highest_plasma_frequency_eV": 4.23, "resistivity_times_mean_free_path_along_best_axis_1e-16_ohm_m2": 14.7, "resistivity_times_mean_free_path_along_worst_axis_1e-16_ohm_m2": 101}, "structure": {"cell": {"a": 4.646, "c": 19.827}, "sites": [["La", "2g", 0, 0.5, 0.1193], ["La", "2g", 0, 0.5, 0.6131], ["Pd", "1a", 0, 0, 0], ["Pd", "1b", 0.5, 0.5, 0], ["Pd", "1c", 0.5, 0.5, 0.5], ["Bi", "2e", 0, 0, 0.2518], ["Bi", "2f", 0.5, 0.5, 0.2528], ["Bi", "2g", 0, 0.5, 0.4281], ["Bi", "2g", 0, 0.5, 0.9222]], "relaxed_in": "r²SCAN+rVV10", "starting_structure": "a calculated one, made by putting other elements into a structure from the Materials Project or the Crystallography Open Database and relaxing it with the learned potential PET-OMat"}, "ground_state": {"method": "r²SCAN+rVV10", "program": "dft", "energy_above_hull_meV_per_atom": 15, "magnetic_order": "none"}, "notes_on_the_results": {"notes": ["The plasma frequency is 4.23 eV in the ab plane and 1.44 along c, with a root mean square of 3.56. On their own k-mesh, these sums have 0.63 states per eV and atom at the Fermi level.", "The resistivity times λ is 14.7 × 10⁻¹⁶ Ω m² in the ab plane and 101 along c, with a harmonic mean of 20.6."]}, "run_times": {"this_property": ["r²SCAN+rVV10 single point with band energies, 13 runs (15 atoms, 98 k-points): from 21 s (bands at 30 k-points) to 3.2 min (bands at 891 k-points) on 16 vCPUs (AMD EPYC), summing to 22 min.", "BoltzTraP2, band interpolation and Boltzmann transport, 6 runs (15 atoms): from 4 s (9 bands, 30 irreducible k-points) to 48 s (10 bands, 2,310 irreducible k-points) on 4 vCPUs (AMD EPYC), summing to 80 s.", "Together these used 6.0 vCPU-hours."]}}